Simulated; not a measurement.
{"formula": "NbI5", "space_group": "P-1", "property": "relaxed structure and ground state", "method": {"name": "optB88-vdW", "program": "VASP 6.6.1", "in_general": "The crystal is relaxed with density functional theory in VASP, a plane-wave PAW code, using optB88-vdW, a nonlocal van der Waals functional, with spin. DFT starts from a learned potential's guess (PET-MAD or PET-OMat) where that lies near the starting structure, and from the starting structure too where the guess goes far. A few collinear magnetic orders are tried wherever a moment survives, and the relaxation keeps the starting symmetry unless such an order lowers it. All this is at 0 K, for perfectly ordered crystals, without zero-point energy, spin–orbit coupling or a Hubbard U. VASP gives the energies, forces and stresses, and our own optimiser moves the atoms and the cell, with the stress corrected for the finite cutoff.", "caveats": ["Spin–orbit coupling, which is left out, may narrow this gap. In our tests on 207 iodides, pooled over methods from PBE and r²SCAN to hybrids and G₀W₀, it took 0.2 eV off the gap in the median, and up to 0.5."]}, "structure": {"cell": {"a": 7.046, "b": 7.639, "c": 10.387, "alpha": 108.92, "beta": 90.92, "gamma": 116.32}, "sites": [["Nb", "2i", 0.1074, 0.2234, 0.2237], ["I", "2i", 0.0758, 0.8123, 0.5569], ["I", "2i", 0.1279, 0.6104, 0.8503], ["I", "2i", 0.2492, 0.1908, 0.9538], ["I", "2i", 0.3182, 0.0043, 0.2503], ["I", "2i", 0.4628, 0.5937, 0.3375]], "relaxed_in": "optB88-vdW", "starting_structure": "a measured one from the Crystallography Open Database", "before_relaxation": {"space_group": "P-1", "cell": {"a": 6.977, "b": 7.591, "c": 10.322, "alpha": 109.07, "beta": 90.93, "gamma": 116.17}, "sites": [["Nb", "2i", 0.1066, 0.2243, 0.2242], ["I", "2i", 0.0781, 0.8134, 0.5585], ["I", "2i", 0.1271, 0.6116, 0.8508], ["I", "2i", 0.2483, 0.1893, 0.9545], ["I", "2i", 0.3154, 0.0051, 0.2512], ["I", "2i", 0.4618, 0.5921, 0.3364]]}}, "values": {"volume_Å3_per_atom": 38.8, "density_g_per_cm3": 5.19, "formation_energy_eV_per_atom": -0.458, "band_gap_eV": 0.66, "least_direct_gap_eV": 0.77, "magnetic_order": "none"}, "measured": ["Measured at an unlisted temperature: a = 6.977 Å, b = 7.591 Å, c = 10.322 Å, α = 109.07°, β = 90.93° and γ = 116.17° (Zeitschrift für Naturforschung B 35, 12, 1980; COD 7221145). The relaxed volume is 2.2% larger. In the measured cell, the relaxed fractional coordinates put every atom within 0.03 Å of its measured place."], "notes_on_the_results": {"notes": ["Relaxed NbI₅: space group P-1, 12 atoms in the primitive cell, 38.80 Å³ per atom, 5.19 g/cm³", "Neighbours: Nb has 6 I at 2.67 to 2.96 Å [NbI₆ octahedron, uneven bonds, angles 80 to 102°]. I1 has 1 Nb at 2.67 Å. I2 has 1 Nb at 2.72 Å. I3 has 2 Nb at 2.96 Å (100° apart). I4 has 1 Nb at 2.75 Å. I5 has 1 Nb at 2.67 Å.", "The strongest bonds, judged by their lengths, form separate Nb₂I₁₀ groups, and the shortest contact between those is I–I at 3.96 Å.", "Formation energy: −0.458 eV per atom, from bcc Nb (space group Im-3m) and solid I₂ (space group Cmce).", "Magnetism: no moments survive from a start with parallel spins.", "Band gap (optB88-vdW): 0.66 eV, indirect, from Γ to a point near k = (0.33, 0.14, −0.34). The least direct gap is 0.77 eV, at a point near k = (0.03, −0.02, 0.07). Spin–orbit coupling, which is left out, may narrow this gap. In our tests on 207 iodides, pooled over methods from PBE and r²SCAN to hybrids and G₀W₀, it took 0.2 eV off the gap in the median, and up to 0.5. Here k is in the reciprocal axes of the conventional cell."]}, "run_times": {"this_calculation": ["VASP, optB88-vdW single point, 2 runs (12 atoms): 2.2 min (12 k-points, spin-polarised, light settings) and 5.7 min (64 k-points) on 16 vCPUs (AMD EPYC).", "The learned potential PET-OMat, finite-difference Hessian to precondition DFT's relaxation, 2 runs (12 atoms): 11 to 13 s each on 4 vCPUs (AMD EPYC).", "VASP, optB88-vdW relaxation, 2 runs (12 atoms): 10 min (24 k-points, 6 steps) and 11 min (60 k-points, 3 steps) on 16 vCPUs (AMD EPYC).", "VASP, optB88-vdW single point with band energies (12 atoms, 60 k-points, bands at 242 k-points): 12 min on 16 vCPUs (AMD EPYC).", "Together these used 11 vCPU-hours."]}}